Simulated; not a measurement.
{"step": "AlH(CH3)2I* + ScI2* → Al(CH3)2I* + ScHI2*", "face": "Al₃Sc(111)", "about": "Part of a network of reactions for the thermal atomic layer deposition of Al3Sc on itself. The slab was cut from the crystal at rev-vdW-DF2's lattice (a = 4.094 Å), and is 7.3 Å thick, with its lowest 50% of atoms held and Al and Sc outermost. In rev-vdW-DF2 it had the lowest surface energy of 9 endings of 5 low-index faces that aren't polar, each in its smallest cell, at chemical potentials midway between those of the film's equilibria with its two neighbouring solids. In rev-vdW-DF2's tests of this slab with Cl, CO and an adatom, a finer k-mesh than the energies' moved an energy of adsorption by up to 0.03 eV (2.3%), a wider cell (where the site was the same) by 0.04 eV (2.8%), and more held layers by 0.11 eV (7.6%), where the percentages are of those energies' mean size.", "method": "Plane-wave PAW DFT in our DFT code. rev-vdW-DF2 made the structures and vibrations, from starts that learned potentials proposed, and r²SCAN+rVV10, optB88-vdW and RPBE are single points on those structures. optB88-vdW is close kin to rev-vdW-DF2, so their agreement shows little, and RPBE has no dispersion, so it binds large fragments too weakly. A star marks what is adsorbed. Each fragment is alone in its cell on a clean face, where a film that grows is crowded and rough. Energies are electronic, with no zero-point energy unless they say so. The slab is Al48Sc16, with its lowest 32 atoms held, in a cell of 1.16 nm² by 25 Å, with a dipole correction. Its k-mesh is 2×2 shifted for structures and 3×3 shifted for energies, which are extrapolated from a Gaussian smearing of 0.2 eV. Each energy had a search for lower electronic states. rev-vdW-DF2's also tested for a magnet, and the other methods have spin only where it found one. Wavenumbers are with the slab held still, so by the reduced mass the stretch of a bond to one of its atoms is too low, by up to about half where that atom is much the lighter. Reactants and products are each at their lowest found, and apart, from runs that aren't among those timed here. Atoms count as bonded within 1.22 times the sum of their covalent radii plus 0.1 Å, and hollows of different stacking aren't told apart.", "search": "The learned potential PET-MAD began 36 scans and 80 guesses with the bonds half made, and refined the lowest, which it also tried at 24 other places. Another learned potential climbed from 32 copies of the lowest tops. DFT tried 2 of the lowest paths, and a lower one may exist. Moves between sites and conformers are taken to be faster than the step. One calculator jumped between all these structures, which is the likely cause of any warning on its trajectory's energy.", "known_errors": ["Against 15 barriers of small molecules on Ru, Rh, Ir and NiAl, derived from measurements (three are those of functionals that match molecular beams, one of them RPBE), the mean absolute error was 0.41 eV (46% of the mean size) in rev-vdW-DF2, 0.50 (55%) in r²SCAN+rVV10, 0.35 (39%) in optB88-vdW and 0.16 (18%) in RPBE. On average rev-vdW-DF2 put the 7 from the gas 0.56 eV (77%) too low, the 5 splittings on the surface 0.29 eV (31%) too low and the 3 recombinations 0.28 eV (22%) too high. In rev-vdW-DF2, 29 differences between them of over 0.2 eV (0.87 on average) were 58% off, and 86% had the right sign. So rev-vdW-DF2 missed our pass mark (0.2 eV and 25%, with differences under 50% off and 85% right in sign). RPBE met it. Trends between faces are barely tested. No measured case had a halogen, a precursor or a large ligand, or was on Mo or a silicide.", "In all 26 whole reactions that were checked against tabulated enthalpies (of metal halides, carbonyls and RuO₄), all four methods put the way from the gaseous precursor to the film too far uphill, by a mean 1.6 to 1.9 eV a molecule (47% to 57% of the mean size). Their spread doesn't show this error, and how it's shared among the steps is unknown.", "A random 162 steps were searched again on PET-MAD alone, about three times as hard and from another seed. In rev-vdW-DF2 its top was over 0.1 eV lower (about 14% of a typical barrier) in 24, and that much higher in 11. Only 10 of the lower ones were converged saddles that lead to the products, and those were at most 0.5 eV lower.", "As a test of the program alone, VASP made r²SCAN+rVV10 single points on the same structures for 1099 steps of smaller fragments without spin. Its barriers differed from our DFT code's by a mean 0.004 eV (0.6% of their mean size), and by at most 0.03."], "outcome": "The top is a saddle that was converged on DFT's forces, with a negative curvature along its mode. DFT relaxations from its two sides gave the structures before and after it. Those could stop at 0.05 eV/Å, so either may be a shelf and no true minimum.", "top_above_the_reactants_eV": {"rev-vdW-DF2": -0.14, "r²SCAN+rVV10": -0.17, "optB88-vdW": -0.1, "RPBE": 0.06, "range": "0.23 eV, 196% of their mean size (0.07 eV without RPBE)"}, "reaction_energy_eV": {"rev-vdW-DF2": -0.2, "r²SCAN+rVV10": -0.18, "optB88-vdW": -0.17, "RPBE": -0.14, "range": "0.06 eV, 35% of their mean size (0.03 eV without RPBE)", "signs": "agree"}, "rates": {"about": "By transition-state theory, at kT/h over the highest in free energy of the top and the two sides, with no tunnelling, diffusion or count of equivalent paths. Where two fragments meet, a constant is per site, and is to be multiplied by both coverages. The adsorbate's atoms vibrate harmonically on a rigid slab, with imaginary modes and those under 50 cm⁻¹ raised to that, which understates the entropy of what is loosely bound.", "°C": [200, 300, 400], "forward": {"rev-vdW-DF2_zero_point_change_to_the_top_eV": -0.05, "rev-vdW-DF2_prefactor_over_the_top_at_300_°C_per_s": "1.5e+12", "log10_rate_constant_per_s": {"rev-vdW-DF2": [13.0, 13.1, 13.1], "r²SCAN+rVV10": [13.0, 13.1, 13.1], "optB88-vdW": [13.0, 13.1, 13.1], "RPBE": [12.0, 12.1, 12.1], "range": [1.0, 1.0, 1.0], "range_without_RPBE": [0.0, 0.0, 0.0]}}, "backward": {"rev-vdW-DF2_zero_point_change_to_the_top_eV": -0.03, "rev-vdW-DF2_prefactor_over_the_top_at_300_°C_per_s": "2.1e+12", "log10_rate_constant_per_s": {"rev-vdW-DF2": [10.8, 11.3, 11.6], "r²SCAN+rVV10": [11.0, 11.4, 11.7], "optB88-vdW": [11.1, 11.6, 11.9], "RPBE": [10.4, 10.8, 11.0], "range": [0.7, 0.8, 0.9], "range_without_RPBE": [0.3, 0.3, 0.3]}}}, "in_rev-vdW-DF2": {"apart": {"AlH(CH3)2I*": "Al to 1 Sc; H to 1 Al and 1 Sc; I to 1 Sc", "ScI2*": "Sc to 3 Al; I to 1 Sc (×2)", "Al(CH3)2I*": "Al to 2 Al and 1 Sc; I to 1 Sc", "ScHI2*": "Sc to 3 Al; H to 1 Al and 1 Sc; I to 1 Sc (×2)"}, "along_the_path": {"before": {"eV_against_the_top_on_the_structures_mesh": -0.22, "parting_Al1–H10_Å": 1.77, "forming_H10–Sc12_Å": 3.84, "bonded": "Al to 1 Sc; H to 1 Al and 1 Sc; Sc to 3 Al; I to 1 Al and 1 Sc; I to 1 Sc"}, "top": {"eV_against_the_top_on_the_structures_mesh": 0.0, "parting_Al1–H10_Å": 1.91, "forming_H10–Sc12_Å": 2.4, "bonded": "Al to 1 Al and 1 Sc; H to 1 Al and 1 Sc; Sc to 3 Al; I to 1 Sc (×2)"}, "after": {"eV_against_the_top_on_the_structures_mesh": -0.34, "parting_Al1–H10_Å": 3.48, "forming_H10–Sc12_Å": 2.16, "bonded": "Al to 1 Al and 1 Sc; C to 1 Sc; H to 1 Al and 1 Sc; Sc to 3 Al; I to 1 Al and 1 Sc; I to 1 Sc"}}, "at_the_top": {"bonds_to_the_slab_Å": {"Al1–Sc(s)": [2.95], "Al1–Al(s)": [2.99], "H10–Al(s)": [2.0], "H10–Sc(s)": [2.13], "Sc12–Al(s)": [2.87, 2.91, 2.93], "I13–Sc(s)": [2.96], "I14–Sc(s)": [2.99]}, "own_bonds_Å": {"Al1–C2": 1.97, "Al1–C6": 2.0, "Al1–H10": 1.91, "Al1–I11": 2.87, "I11–Sc12": 2.82, "Sc12–I13": 2.9, "Sc12–I14": 2.84}, "bader_charge_e": -0.75, "bader_charges_e": {"Al1": 1.99, "C2": -0.72, "C6": -0.76, "I11": -0.64, "Sc12": 1.47, "I13": -0.61, "I14": -0.62}, "work_function_eV": {"clean": 4.43, "with_it": 4.55}, "d_band_centre_of_the_bonded_atoms_when_clean_eV": 1.95, "largest_move_of_a_slab_atom_Å": 0.29, "wavenumbers_cm-1": "25i 23 30 34 43 50 58 66 76 83 89 110 130 134 155 169 172 195 195 205 253 399 532 567 607 647 668 689 808 940 1162 1200 1346 1385 1392 1395 2807 2921 2939 2996 2996 3007", "structure_Å": "Al1 0.00 0.00 2.57; C2 1.67 -0.60 3.42; H3 2.02 -1.55 2.99; H4 2.47 0.15 3.32; H5 1.48 -0.75 4.50; C6 -1.75 -0.94 2.77; H7 -1.59 -2.02 2.87; H8 -2.60 -0.81 2.05; H9 -2.16 -0.55 3.72; H10 -0.56 1.38 1.36; I11 -0.52 2.12 4.43; Sc12 -1.54 3.42 2.15; I13 0.15 5.74 2.57; I14 -4.04 4.52 2.94; Sc(s) -1.52 0.01 0.04; Al(s) 1.37 -0.13 -0.09; Al(s) -0.09 2.53 -0.21; Al(s) -1.64 4.92 -0.30; Al(s) -3.07 2.42 -0.14; Sc(s) 1.27 5.00 -0.07; Sc(s) -4.44 4.95 0.01"}}, "notes": ["In rev-vdW-DF2, r²SCAN+rVV10, optB88-vdW the top lies below the reactants or the products, so the barrier is only the rise to the higher of those."], "notes_on_the_results": {"doubts": ["The minimum just before the top, with the reactants side by side, lies 0.36 eV below them apart, so the barrier from there is that much higher."]}, "run_times": ["a search for a fragment's poses with the learned potential PET-MAD (75 atoms): 711 s on 16 vCPUs (AMD EPYC).", "a search for a step's saddles with the learned potential PET-MAD (78 atoms): 3,626 s on 16 vCPUs (AMD EPYC).", "rev-vdW-DF2 search for a saddle and its ends in our DFT code, with the learned potential PET-MAD choosing the steps, 2 runs (78 atoms): 476 to 532 s each on 16 vCPUs (AMD EPYC).", "rev-vdW-DF2 relaxation of a slab in our DFT code (64 atoms): 17 s on 16 vCPUs (AMD EPYC).", "rev-vdW-DF2 single point on a slab in our DFT code, with a search for lower electronic states, 3 runs (64 to 78 atoms): 14 to 275 s each on 16 vCPUs (AMD EPYC).", "r²SCAN+rVV10 single point on a slab in our DFT code, with a search for lower electronic states, 2 runs (64 to 78 atoms): 59 to 147 s each on 16 vCPUs (AMD EPYC).", "optB88-vdW single point on a slab in our DFT code, with a search for lower electronic states, 2 runs (64 to 78 atoms): 23 to 57 s each on 16 vCPUs (AMD EPYC).", "RPBE single point on a slab in our DFT code, with a search for lower electronic states, 2 runs (64 to 78 atoms): 12 to 41 s each on 16 vCPUs (AMD EPYC).", "searches for saddles and their ends with a learned potential, and not DFT (78 atoms): 23 s on one shared H100.", "rev-vdW-DF2 force constants of an adsorbate by finite differences in our DFT code, 3 runs (78 atoms): 308 to 461 s each on 16 vCPUs (AMD EPYC)."]}